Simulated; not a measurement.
{"material": "amorphous SiO₂/largely crystalline HfO₂ with an oxide layer of 75% Zr and 25% Ca", "family": "dipole layers between amorphous silica and largely crystalline hafnia", "design": {"dopant": "Zr", "codopant": "Ca", "share": 25}, "added_cations_1e14_per_cm2": {"Ca": 1.81, "Zr": 5.44}, "method": "Learned potentials made this structure. NEP89 quenched the two films, and PET-MAD relaxed them, and then, with every mass set to 25 u, melted the middle of the stack at 5000 K, held it at 3200 K for 4.5 ps, cooled it to 1400 K in 9 ps and then to 100 K, and relaxed it. r²SCAN at 500 eV (PAW, Γ point, dipole correction) then relaxed it for up to 12 steps, towards 0.12 eV/Å. Atoms tagged 0 stayed where the potentials put them, and those tagged 2 moved as one body. The undoped stacks' and crystalline oxides' values were calculated beforehand in the DFT code, with the same PAW files. A threshold shift is the vacuum step of a blank, which is the same stack with a layer of HfO₂, less this stack's.", "check_against_measurements": "This method missed its check: for six elements, differences between mean shifts were 0.32 V off, where 0.25 was allowed and predicting no change gives 0.44. That supports a large change's direction, and not its size. The other quantities are unchecked. No measured shift was compared for Ca. No measured shift was compared for Zr.", "limits": "There is no silicon channel, gate metal or fixed charge, and the layer was put at the interface by hand. The potentials have no explicit long-range electrostatics. PET-MAD's energies favour large dipoles more than r²SCAN's do, so it probably exaggerates differences between layers. The slab's free faces can set its gap. The melt's height is fixed by an assumed volume for each oxide, which the added thickness mostly repeats.", "note": "This is one small glass. Its step scatters from glass to glass by 0.6 to 1.2 V, depending on the layer, so only the mean of many is a prediction. A state's shares are as the DFT code divides it among the atoms, and another division would give other shares.", "zero_of_the_shifts": "The blank only adds HfO₂ to HfO₂, which should shift nothing, yet its vacuum step lies 0.26 ± 0.05 V from that of the stack with no layer, for an unknown cause. So the zero of these shifts is unsure by about that much, and those from the blank were mostly more negative than the measured ones.", "threshold_shift_of_all_cells_V": {"mean": -0.308, "standard_error": 0.065, "cells": 126, "mean_from_the_stack_with_no_layer": -0.053}, "r2SCAN": {"vacuum_step_hafnia_less_silica_eV": 0.097, "slab_gap_eV": 3.914, "highest_filled_state_shares": {"O": 0.95, "Si": 0.0, "Hf": 0.04, "Zr": 0.0, "Ca": 0.0}, "lowest_empty_state_shares": {"O": 0.67, "Si": 0.28, "Hf": 0.0, "Zr": 0.03, "Ca": 0.02}, "threshold_shift_V": -0.981, "largest_force_left_eV_per_angstrom": 0.067, "dopants": {"Ca": {"effective_coordination_number": 4.2, "oxygen_bond_angstrom": 2.269, "share_of_its_oxygens_on_Si": 0.0, "share_of_its_oxygens_on_Hf": 0.67}, "Zr": {"effective_coordination_number": 5.04, "oxygen_bond_angstrom": 2.078, "share_of_its_oxygens_on_Si": 0.0, "share_of_its_oxygens_on_Hf": 0.73}}, "Si_O_Si_bridges": 48, "oxygens_on_one_Si": 0, "O_O_bonds": 0}, "structure_from_the_learned_potentials": {"cell_angstrom": [10.5, 10.5, 29.0], "elements": "O Si O O O O Si O O O Si O O Si O O Si Si Si O O Si O O O Si Si O Si O O O Si O O Si Si O O Si O Si O Si O O O O Si Si O O Si O O Si O O Si O O O O O O O Si O O O Si O O O Hf O O O O O Hf O O Hf O O Hf O O O Hf O O O Hf O O O Hf O Hf O O O O O O O O O O O Hf O O Hf Hf Hf O O Hf O O Hf Hf Hf Hf Hf Hf Hf O O O Hf Hf Hf O O O O O O Hf O O Zr O O O O Zr O O O O O O O Ca O Zr Ca Zr Zr Zr O", "tags": "0100100010110011011101001011001101001001100010000001001000010111011011111122122211121122122121122121112221121222221121222221212221111111211112121111111111111111111111", "positions_angstrom": [[7.891, 5.193, 6.308], [9.346, 1.789, 10.373], [6.822, 0.282, 8.038], [1.609, 0.13, 7.988], [1.878, 1.565, 10.276], [0.536, 1.276, 5.867], [8.693, 3.921, 6.972], [8.406, 7.182, 8.009], [3.5, 9.088, 12.13], [0.491, 7.145, 7.902], [8.831, 4.672, 10.084], [7.817, 1.705, 9.858], [2.058, 3.404, 5.358], [9.74, 7.282, 8.948], [9.67, 6.094, 10.1], [7.088, 8.937, 9.903], [4.563, 2.6, 8.247], [2.414, 8.009, 11.43], [3.267, 5.126, 11.455], [7.306, 4.947, 10.593], [5.439, 8.671, 7.741], [10.003, 9.357, 11.16], [3.94, 5.146, 5.219], [1.858, 6.798, 5.629], [3.02, 5.272, 9.857], [4.308, 0.776, 5.918], [6.05, 5.927, 10.909], [0.962, 8.747, 11.647], [6.03, 9.64, 8.892], [7.02, 7.79, 5.835], [6.086, 9.72, 12.211], [1.798, 8.242, 14.84], [7.302, 1.797, 8.304], [9.873, 8.736, 9.659], [4.41, 7.724, 5.474], [0.564, 7.515, 6.305], [7.16, 8.657, 11.503], [9.622, 7.086, 5.677], [4.414, 2.258, 5.169], [3.17, 2.248, 10.996], [9.89, 8.478, 16.627], [1.221, 1.483, 8.791], [6.127, 2.892, 8.344], [3.434, 6.524, 5.955], [3.996, 1.137, 11.863], [3.928, 3.719, 7.292], [5.436, 10.142, 5.561], [4.317, 1.161, 7.51], [8.194, 6.815, 6.429], [3.628, 3.622, 5.703], [8.135, 2.38, 7.02], [2.552, 6.491, 12.094], [0.884, 2.815, 6.287], [3.536, 6.479, 7.565], [10.137, 1.543, 8.994], [1.424, 10.497, 6.366], [8.848, 4.271, 8.533], [2.868, 0.084, 5.63], [5.616, 8.594, 6.124], [9.491, 3.366, 10.884], [0.703, 9.109, 6.048], [6.625, 7.163, 11.78], [2.802, 3.604, 11.848], [4.846, 10.123, 9.923], [10.112, 3.799, 6.199], [4.084, 2.692, 9.76], [3.697, 6.57, 9.144], [1.507, 2.741, 7.804], [5.28, 6.512, 9.588], [8.697, 8.828, 11.993], [4.634, 10.174, 11.538], [2.929, 7.84, 9.881], [6.735, 8.661, 19.793], [4.755, 8.904, 18.209], [10.097, 0.649, 22.301], [8.349, 10.033, 22.014], [10.111, 0.96, 20.179], [6.597, 9.711, 23.826], [8.348, 7.31, 21.822], [8.344, 2.06, 21.815], [10.071, 4.864, 18.373], [2.98, 0.065, 16.463], [8.378, 3.563, 17.978], [4.846, 8.564, 23.403], [1.378, 5.93, 18.283], [6.558, 0.482, 16.426], [1.346, 8.566, 23.407], [1.345, 4.787, 22.017], [3.026, 3.396, 19.532], [4.846, 10.034, 22.012], [8.346, 3.311, 23.401], [3.132, 2.953, 16.208], [8.347, 4.785, 22.015], [1.66, 8.562, 17.926], [8.367, 7.518, 19.815], [3.097, 2.018, 23.77], [3.101, 7.27, 23.779], [10.093, 3.462, 19.876], [6.596, 5.898, 22.306], [3.081, 0.915, 20.162], [8.373, 2.199, 19.693], [8.368, 0.626, 18.289], [4.844, 4.786, 22.016], [6.593, 7.27, 23.774], [6.595, 2.019, 23.769], [3.095, 6.215, 20.225], [2.764, 5.778, 16.142], [4.842, 7.311, 21.819], [3.049, 8.682, 20.051], [4.844, 2.06, 21.815], [10.093, 2.017, 23.774], [1.346, 10.035, 22.014], [3.096, 0.649, 22.3], [1.343, 7.313, 21.824], [9.957, 8.675, 19.472], [6.548, 4.92, 18.319], [8.348, 8.563, 23.405], [3.024, 4.447, 17.677], [3.095, 9.712, 23.827], [1.343, 2.062, 21.817], [4.845, 3.311, 23.401], [10.098, 9.71, 23.83], [10.094, 7.268, 23.783], [1.444, 7.397, 19.726], [10.096, 5.901, 22.309], [1.258, 2.241, 19.684], [1.344, 3.313, 23.403], [6.598, 0.648, 22.299], [3.095, 5.901, 22.308], [6.455, 10.127, 18.389], [8.407, 6.228, 18.289], [5.02, 3.537, 17.836], [4.773, 0.968, 18.192], [8.313, 7.089, 16.233], [4.769, 7.404, 19.663], [4.843, 2.369, 19.674], [6.595, 4.459, 23.828], [6.616, 3.412, 19.828], [6.554, 0.899, 20.119], [1.348, 0.753, 18.222], [6.877, 5.649, 16.397], [10.095, 4.458, 23.831], [3.117, 10.055, 18.56], [3.094, 4.459, 23.83], [10.141, 0.958, 16.264], [4.96, 1.838, 16.007], [10.131, 6.143, 20.169], [4.733, 6.02, 18.132], [7.537, 7.908, 14.57], [4.873, 5.213, 11.801], [10.116, 10.042, 17.872], [4.866, 0.353, 14.498], [7.182, 8.62, 17.051], [4.625, 8.338, 15.158], [9.829, 0.501, 11.277], [1.063, 3.388, 17.734], [10.062, 5.861, 16.299], [1.861, 0.892, 14.339], [8.189, 2.123, 16.238], [6.283, 2.938, 15.328], [3.035, 9.783, 14.586], [4.893, 6.194, 15.579], [1.208, 7.146, 16.363], [6.285, 9.331, 15.179], [1.552, 1.586, 16.167], [6.529, 6.124, 20.1]]}, "structure_after_r2SCAN": {"cell_angstrom": [10.5, 10.5, 29.0], "elements": "O Si O O O O Si O O O Si O O Si O O Si Si Si O O Si O O O Si Si O Si O O O Si O O Si Si O O Si O Si O Si O O O O Si Si O O Si O O Si O O Si O O O O O O O Si O O O Si O O O Hf O O O O O Hf O O Hf O O Hf O O O Hf O O O Hf O O O Hf O Hf O O O O O O O O O O O Hf O O Hf Hf Hf O O Hf O O Hf Hf Hf Hf Hf Hf Hf O O O Hf Hf Hf O O O O O O Hf O O Zr O O O O Zr O O O O O O O Ca O Zr Ca Zr Zr Zr O", "tags": "0100100010110011011101001011001101001001100010000001001000010111011011111122122211121122122121122121112221121222221121222221212221111111211112121111111111111111111111", "positions_angstrom": [[7.891, 5.193, 6.308], [9.35, 1.793, 10.362], [6.822, 0.282, 8.038], [1.609, 0.13, 7.988], [1.85, 1.585, 10.275], [0.536, 1.276, 5.867], [8.693, 3.921, 6.972], [8.406, 7.182, 8.009], [3.448, 9.103, 12.044], [0.491, 7.145, 7.902], [8.834, 4.673, 10.085], [7.82, 1.722, 9.85], [2.058, 3.404, 5.358], [9.74, 7.282, 8.948], [9.676, 6.094, 10.093], [7.071, 8.949, 9.925], [4.563, 2.6, 8.247], [2.391, 7.999, 11.383], [3.25, 5.121, 11.442], [7.306, 4.935, 10.583], [5.439, 8.671, 7.741], [9.982, 9.355, 11.139], [3.94, 5.146, 5.219], [1.858, 6.798, 5.629], [2.996, 5.254, 9.842], [4.308, 0.776, 5.918], [6.036, 5.902, 10.888], [0.941, 8.73, 11.591], [6.03, 9.64, 8.892], [7.02, 7.79, 5.835], [6.041, 9.716, 12.22], [1.502, 8.249, 14.6], [7.302, 1.797, 8.304], [9.847, 8.746, 9.631], [4.41, 7.724, 5.474], [0.564, 7.515, 6.305], [7.137, 8.647, 11.534], [9.622, 7.086, 5.677], [4.414, 2.258, 5.169], [3.145, 2.268, 10.986], [9.533, 8.488, 16.44], [1.221, 1.483, 8.791], [6.127, 2.892, 8.344], [3.434, 6.524, 5.955], [3.982, 1.157, 11.804], [3.928, 3.719, 7.292], [5.436, 10.142, 5.561], [4.317, 1.161, 7.51], [8.194, 6.815, 6.429], [3.628, 3.622, 5.703], [8.135, 2.38, 7.02], [2.54, 6.493, 12.061], [0.884, 2.815, 6.287], [3.536, 6.479, 7.565], [10.132, 1.546, 8.974], [1.424, 10.497, 6.366], [8.848, 4.271, 8.533], [2.868, 0.084, 5.63], [5.616, 8.594, 6.124], [9.498, 3.368, 10.877], [0.703, 9.109, 6.048], [6.591, 7.151, 11.732], [2.77, 3.613, 11.845], [4.839, 10.13, 9.909], [10.112, 3.799, 6.199], [4.052, 2.712, 9.742], [3.687, 6.544, 9.138], [1.507, 2.741, 7.804], [5.273, 6.466, 9.553], [8.685, 8.826, 11.971], [4.601, 10.189, 11.526], [2.911, 7.821, 9.839], [6.438, 8.657, 19.494], [4.416, 8.9, 17.977], [9.754, 0.638, 22.041], [8.007, 10.022, 21.754], [9.783, 0.94, 19.896], [6.255, 9.7, 23.566], [8.006, 7.298, 21.562], [8.002, 2.048, 21.554], [9.73, 4.866, 18.12], [2.645, 0.074, 16.229], [8.041, 3.561, 17.716], [4.504, 8.552, 23.143], [1.016, 5.956, 18.017], [6.255, 0.516, 16.178], [1.003, 8.554, 23.146], [1.003, 4.775, 21.756], [2.69, 3.392, 19.264], [4.504, 10.022, 21.751], [8.003, 3.299, 23.14], [2.812, 2.964, 15.948], [8.005, 4.773, 21.754], [1.322, 8.586, 17.681], [8.048, 7.504, 19.566], [2.755, 2.007, 23.51], [2.759, 7.258, 23.519], [9.755, 3.454, 19.612], [6.254, 5.887, 22.045], [2.752, 0.919, 19.91], [8.035, 2.192, 19.436], [8.035, 0.618, 18.039], [4.502, 4.774, 21.755], [6.251, 7.259, 23.514], [6.253, 2.007, 23.508], [2.757, 6.201, 19.949], [2.41, 5.791, 15.9], [4.5, 7.299, 21.559], [2.704, 8.678, 19.808], [4.502, 2.048, 21.554], [9.75, 2.006, 23.513], [1.003, 10.023, 21.754], [2.754, 0.638, 22.039], [1.001, 7.301, 21.564], [9.648, 8.66, 19.248], [6.231, 4.916, 18.057], [8.005, 8.551, 23.145], [2.679, 4.45, 17.418], [2.753, 9.7, 23.566], [1.0, 2.05, 21.556], [4.502, 3.299, 23.14], [9.756, 9.698, 23.57], [9.751, 7.256, 23.522], [1.098, 7.403, 19.477], [9.753, 5.889, 22.048], [0.929, 2.252, 19.441], [1.002, 3.301, 23.142], [6.256, 0.636, 22.038], [2.753, 5.889, 22.047], [6.114, 10.128, 18.123], [8.078, 6.232, 18.019], [4.695, 3.538, 17.573], [4.439, 0.969, 17.93], [7.982, 7.104, 15.956], [4.429, 7.39, 19.412], [4.512, 2.364, 19.422], [6.253, 4.447, 23.568], [6.288, 3.409, 19.567], [6.207, 0.894, 19.854], [1.033, 0.777, 17.976], [6.549, 5.67, 16.13], [9.753, 4.446, 23.57], [2.786, 10.051, 18.327], [2.752, 4.447, 23.57], [9.833, 0.96, 16.034], [4.662, 1.883, 15.774], [9.788, 6.121, 19.91], [4.404, 6.023, 17.866], [7.311, 7.989, 14.274], [4.856, 5.189, 11.767], [9.805, 10.065, 17.681], [4.556, 0.389, 14.263], [6.789, 8.611, 16.735], [4.354, 8.378, 14.865], [9.819, 0.499, 11.255], [0.73, 3.408, 17.461], [9.726, 5.88, 16.01], [1.563, 0.906, 14.087], [7.895, 2.129, 15.96], [5.987, 2.947, 15.056], [2.738, 9.801, 14.387], [4.538, 6.288, 15.45], [0.851, 7.167, 16.128], [6.011, 9.38, 14.898], [1.232, 1.602, 15.923], [6.197, 6.118, 19.833]]}, "run_times": ["melt and quench of 2 cells with the learned potential PET-MAD, 64 runs (166 atoms): 1,982 to 6,646 s each on 4 vCPUs (AMD EPYC, Intel Xeon).", "r²SCAN relaxation, 126 runs (166 atoms): 110 to 870 s each on 16 vCPUs (AMD EPYC, Intel Xeon).", "HSE06 single point, 4 runs (166 atoms): 451 to 991 s each on 16 vCPUs (AMD EPYC, Intel Xeon)."]}